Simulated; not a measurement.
{"property": "capture of carriers at a defect's level", "host": "α-Al₂O₃", "formula": "Al2O3", "space_group": "R-3c", "defect": "Ga on a site of Al next to Hf on a site of Al", "symbol": "Ga_Al–Hf_Al", "level": "(+1/0)", "series": ["Capture at the levels of Ga_Al–Hf_Al in α-Al₂O₃", "Capture at the (+1/0) level of Ga_Al in α-Al₂O₃, alone and with a neighbouring defect", "Capture at the (+1/0) level of Hf_Al in α-Al₂O₃, alone and with a neighbouring defect"], "method": "Every value is calculated by DFT, and not measured, in our plane-wave PAW DFT code. Each is under its method's name: the screened hybrid HSE06; DD-r²SCAN, which is r²SCAN with a share of 1/ε∞ = 0.322 of unscreened exact exchange; the middle-range hybrid HISS; or plain r²SCAN, whose gap is too narrow. The cell has 190 sites, on r²SCAN's lattice, with one mean-value k-point and smooth cutoffs centred on 510 eV (HSE06 and HISS) and 540 eV (DD-r²SCAN and r²SCAN). Each charge's start came from a search of many sites, shapes and spins in r²SCAN and HSE06, on an earlier build. HSE06 relaxed those starts. To find two states that a downhill path joins, one charge's structure is then given the other charge and relaxed. Each method relaxed both states at those spins, and followed each along the line through the minima, with closed shells kept unpolarised. Lower electronic states were searched for at both minima's structures, and not at the other points. The points take a looser SCF tolerance than the default, which moved a test's energy by under 0.2 meV. Where the carrier leaves its orbital on the defect, the difference of the two curves is extended as a straight line. Levels have Kumagai and Oba's correction (Phys. Rev. B 89, 195205), and count from that method's own band edges. The ions beyond the cell are added, as a second vibration that a point charge displaces, to the relaxation energies, Huang–Rhys factors, light, barriers and cross-sections. Cross-sections follow Alkauskas, Yan and Van de Walle (Phys. Rev. B 90, 075202), on each method's anharmonic curves. All take HSE06's electron–phonon coupling with the bands within 26 meV of the edge, uncorrected for the cell's charge, and a point charge's Sommerfeld factor at HSE06's harmonic mean mass. That analysis is by our own code. There is no spin–orbit coupling, dispersion term, vibrational entropy or narrowing of the gap by vibrations.", "lab_check": {"result": "This kind missed most of the marks that were set before it was compared with measurements. Only its levels passed. The figures are HSE06's, mostly for Si, Ge and GaN, and no gate oxide or silicon nitride was checked.", "levels": "Passed in HSE06 and DD-r²SCAN, and missed in the other two. 55 of 57 were found, and missed by 0.13 eV on average (10% of the gap), and by up to 0.67. DD-r²SCAN's missed by 0.13, HISS's by 0.18 and r²SCAN's by 0.28. Differences within a host missed by 0.14 eV, which is 90% of their mean size, though those over 0.2 eV had the right sign in 93% of pairs. The only three in oxides (Ga₂O₃ and ZnO) were all about 0.4 eV too shallow (34 to 71% of their depth). HSE06's gaps of GaN and AlN are 8% too narrow, and the other hybrids' 5 to 16% too wide. Oxides' gaps may be further off.", "relaxation_energies": "Missed. 20 were too large by 0.17 eV on average (53% of the measured mean), as an offset and not a factor, and the other hybrids' were larger still. In GaN about 0.07 eV of that comes from how the measured ones are defined. Changes within a host were good to 28%, and those over 0.1 eV had the right sign in 96% of pairs. Ten phonon energies were 37% too low, largely as they leave out the ions beyond the cell.", "light": "Missed. All 16 energies were too low, by 0.45 eV on average (17%; DD-r²SCAN's missed by 12% and HISS's by 11%) and by up to 1.3 in ZnO, though changes over 0.2 eV within a host all had the right sign. Ten widths in GaN were within 11% on average, but their order was unreliable.", "cross_sections": "Missed badly. 30 of 44 got a value. The 16 that release under three times their relaxation energy were off by a median factor of 10, and by up to 10⁵. The other 14 were off by a median factor of about 6,000, and by up to 10¹⁰ or more, nearly all too low, as were all 7 at attractive centres.", "barriers": "Missed. The cross-sections' own had a value for only 11, which missed by 0.02 eV on average, or as much as their size. Of the 16 classical barriers on the curves, 8 were under 0.1 eV, and the rest were 0.12 to 2.3 eV. So a high barrier or a small cross-section here doesn't show that the real capture is slow."}, "known_error": "A random sample, of 69 levels of 25 defects, was repeated in HSE06 in a cell about twice as large, at one k-point. In gaps over 2 eV the levels moved by 0.3% of the gap on average, the relaxation energies by 1.5% of their mean and the barriers by 5% of theirs. In narrower gaps those were 1.3%, 7% and 27%, the last mostly in a few cases. Cross-sections typically moved under twofold, but at worst by over 10⁵ (in Ge). By the later, fuller set of those repeats, about one in nine distances between the minima, and one in seven Huang–Rhys factors, moved by 10% or more. Searching 26 crossings in all coordinates changed their barriers by about 20% of their mean, and lowered 5 by over 0.1 eV. In a small cell, VASP's HSE06 repeated 172 sums of the two relaxation energies to 0.3% of their mean in the wider gaps, and to 0.5% in the narrower. In one more it ended in another electronic state, and was 55% higher. A barrier that rests on an extended curve is rough. Searching 61 defects again, with three times the random moves, found a lower state at 7 of their 183 stable charges (4%).", "definitions": "Q is the mass-weighted distance along the straight line from the higher charge's minimum (x = 0) to the lower's (x = 1). A charge's relaxation energy is its energy at the other's structure above its own minimum. Its phonon energy is from the cell's curvature along Q about that minimum, and its Huang–Rhys factor counts the phonons in its relaxation. A barrier on the curves is the least classical energy at which the two states meet, with the carrier at its band's edge. Tunnelling or a crossing off the line can make a real activation energy far lower, and a repulsive centre's field adds to it. Marcus's is (released − λ)²/4λ, for the mean relaxation energy λ, where the two are within twofold. A capture is inverted if it releases more than the final charge's relaxation energy. Light's energies are vertical ones, between the level and that band's edge. They're given where they lie in the gap and both charges keep the carrier on the defect, and don't show that it glows. A width is at half height, for a Gaussian. It takes one vibration along the line for all those in the cell, and so is narrower than they would give wherever soft and stiff ones both take part. A cross-section is for direct capture by many phonons alone, into one final structure, and is the coefficient over √(3kT/m), with the density-of-states mass. It leaves out capture through excited or hydrogen-like states, other vibrations, Auger capture and light, so a real one can be far larger. The carrier is taken to be in its band, though many oxides trap holes by themselves. A host's atom between the sites, with an empty site beside it, has sometimes just swung aside by about 1 Å, with its bonds whole. A small v is a vacancy.", "notes_with_values_in_HSE06_unless_they_name_another_method": ["Some of these results are doubtful; see the notes after them."], "band_gap_eV": {"HSE06": 8.11, "DD-r²SCAN": 10.15, "HISS": 9.45, "r²SCAN": 7.15}, "level_above_valence_band_eV": {"HSE06": 6.44, "DD-r²SCAN": 7.53, "HISS": 7.15, "r²SCAN": 5.58}, "distance_between_the_minima_u½Å": {"HSE06": 4.88, "DD-r²SCAN": 5.02, "HISS": 4.95, "r²SCAN": 4.93}, "longest_move_of_an_atom_Å": {"HSE06": 0.31, "DD-r²SCAN": 0.32, "HISS": 0.32, "r²SCAN": 0.32}, "part_of_each_relaxation_energy_from_ions_beyond_the_cell_eV": 0.39, "states": [{"charge": 1, "net_spin_μB": 0, "structure_in_HSE06": "One Ga lies on a 6-fold site of Al, with 6 O at 1.87 to 2.11 Å. One Hf lies on a 6-fold site of Al, with 6 O at 1.98 to 2.11 Å. Those two atoms are 2.88 Å apart.", "relaxation_energy_eV": {"HSE06": 2.36, "DD-r²SCAN": 2.56, "HISS": 2.54, "r²SCAN": 2.3}, "phonon_energy_meV": {"HSE06": 29, "DD-r²SCAN": 30, "HISS": 30, "r²SCAN": 28}, "Huang_Rhys_factor": {"HSE06": 72.0, "DD-r²SCAN": 77.0, "HISS": 76.0, "r²SCAN": 71.0}}, {"charge": 0, "net_spin_μB": 1, "structure_in_HSE06": "One Ga lies on a 6-fold site of Al, with 6 O at 1.87 to 2.42 Å. One Hf lies on a 6-fold site of Al, with 6 O at 2.05 to 2.09 Å. Those two atoms are 2.67 Å apart.", "relaxation_energy_eV": {"HSE06": 1.46, "DD-r²SCAN": 1.44, "HISS": 1.47, "r²SCAN": 1.45}, "phonon_energy_meV": {"HSE06": 28, "DD-r²SCAN": 28, "HISS": 29, "r²SCAN": 27}, "Huang_Rhys_factor": {"HSE06": 42.0, "DD-r²SCAN": 40.0, "HISS": 41.0, "r²SCAN": 43.0}}], "electron_capture": {"reaction": "Ga_Al–Hf_Al(+1) + e⁻ → Ga_Al–Hf_Al(0)", "centre": "attractive", "energy_released_eV": {"HSE06": 1.67, "DD-r²SCAN": 2.61, "HISS": 2.3, "r²SCAN": 1.57}, "barrier_on_the_curves_eV": {"HSE06": 0.03, "DD-r²SCAN": "not found, as the level stops moving", "HISS": "not found, as the level stops moving", "r²SCAN": 0.01}, "Marcus's_barrier_eV": {"HSE06": 0.01, "DD-r²SCAN": 0.05, "HISS": 0.01, "r²SCAN": 0.01}, "emitted_light_eV": {"HSE06": 0.22, "DD-r²SCAN": 1.18, "HISS": 0.83, "r²SCAN": 0.12}, "absorbed_light_that_frees_the_carrier_eV": {"HSE06": 4.03, "DD-r²SCAN": 5.17, "HISS": 4.84, "r²SCAN": 3.87}, "doubts_on_the_cross_section": "A value over 1.1e-13 cm² passes what s-wave scattering allows at 300 K, so it only shows that the capture is very fast.", "direct_multiphonon_cross_section_at_300_K_cm²": {"HSE06": 1.7e-13, "r²SCAN": 2.5e-13}, "in_HSE06": {"coupling_eV_per_u½Å": 0.03, "coupling_taken_at": "Ga_Al–Hf_Al(0)", "Sommerfeld_factor_at_300_K": 10.0, "coefficient_at_300_K_cm³_per_s": 3.3e-06, "cross_section_cm²": {"150 K": 3.3e-13, "450 K": 1.2e-13}, "its_activation_energy_near_300_K_eV": -0.02}}, "hole_capture": {"reaction": "Ga_Al–Hf_Al(0) + h⁺ → Ga_Al–Hf_Al(+1)", "centre": "neutral", "energy_released_eV": {"HSE06": 6.44, "DD-r²SCAN": 7.53, "HISS": 7.15, "r²SCAN": 5.58}, "barrier_on_the_curves_eV": {"HSE06": "over 2.5", "DD-r²SCAN": "over 2.5", "HISS": "over 2.5"}, "Marcus's_barrier_eV": {"HSE06": "over 2.5", "DD-r²SCAN": "over 2.5", "HISS": "over 2.5", "r²SCAN": 1.83}, "emitted_light_eV": {"HSE06": 4.08, "DD-r²SCAN": 4.98, "HISS": 4.61, "r²SCAN": 3.28}, "its_width_at_0_K_eV": {"HSE06": 0.69, "DD-r²SCAN": 0.71, "HISS": 0.71, "r²SCAN": 0.68}, "absorbed_light_that_frees_the_carrier_eV": {"HSE06": 7.9, "DD-r²SCAN": 8.97, "HISS": 8.62, "r²SCAN": 7.03}, "direct_multiphonon_cross_section_at_300_K_cm²": {"HSE06": "under 1e-24", "DD-r²SCAN": "under 1e-24", "HISS": "under 1e-24", "r²SCAN": "under 1e-24"}, "in_HSE06": {"coupling_eV_per_u½Å": 0.049, "coupling_taken_at": "Ga_Al–Hf_Al(+1)", "Sommerfeld_factor_at_300_K": 1.0}}, "agreement_between_methods": {"the_level_lies": {"in the gap's upper half": "HSE06, DD-r²SCAN, HISS and r²SCAN"}, "the_lower_barrier_on_the_curves_is": {"the electron's": "HSE06 and r²SCAN"}, "the_electron's_capture_is": {"inverted": "HSE06, DD-r²SCAN, HISS and r²SCAN"}, "the_hole's_capture_is": {"inverted": "HSE06, DD-r²SCAN, HISS and r²SCAN"}, "range_of_λ_among_the_hybrids_as_percent_of_its_mean": 5}, "atoms_in_HSE06": {"orbital_that_takes_the_carrier": "By Löwdin's projections at x = 0.5 and one k-point, which can make like atoms differ, it has 41% on Hf1 (mostly d), 20% on Ga1 (mostly s), 7% on O9 (mostly p), 7% on O7 (mostly p) and 7% on O8 (mostly p), and 1% on the half of the atoms that is furthest from the defect.", "bonds_and_near_distances_that_change_most_Å_from_+1_to_0": ["O7–Ga1 2.113 → 2.420", "O8–Ga1 2.113 → 2.420", "O9–Ga1 2.114 → 2.420", "Ga1–Hf1 2.88 → 2.67", "O5–Hf1 1.980 → 2.090", "O4–Hf1 1.980 → 2.090", "O6–Hf1 1.980 → 2.090"], "columns": "atom | place at x = 0, in Å from the defect's middle | move to x = 1, in Å | moments at x = 0 and 1, in μB | Bader charges likewise", "nearest_atoms": ["Ga1 | 0.00 0.00 -1.44 | 0.00 0.00 -0.10 | 0.00 0.29 | 2.03 1.57", "Hf1 | 0.00 0.00 1.44 | 0.00 0.00 -0.31 | 0.00 0.25 | 2.74 2.56", "O1 | -0.96 1.43 -2.16 | -0.02 0.03 -0.01 | 0.00 0.03 | -1.60 -1.60", "O2 | -0.76 -1.55 -2.16 | -0.01 -0.03 -0.01 | 0.00 0.03 | -1.60 -1.60", "O3 | 1.72 0.12 -2.16 | 0.04 0.01 -0.01 | 0.00 0.03 | -1.60 -1.60", "O4 | -0.81 1.62 2.23 | 0.04 -0.02 0.00 | 0.00 0.01 | -1.60 -1.64", "O5 | -1.00 -1.52 2.23 | 0.00 0.05 0.00 | 0.00 0.01 | -1.60 -1.64", "O6 | 1.81 -0.10 2.23 | -0.04 -0.03 0.00 | 0.00 0.01 | -1.60 -1.64", "O7 | -1.54 -0.03 0.01 | -0.23 0.03 0.10 | 0.00 0.09 | -1.57 -1.59", "O8 | 0.80 -1.32 0.01 | 0.09 -0.21 0.10 | 0.00 0.09 | -1.57 -1.59", "O9 | 0.75 1.35 0.01 | 0.14 0.19 0.10 | 0.00 0.09 | -1.57 -1.59"]}, "curves_in_HSE06": {"columns": "x | Q in u½Å | the cell's energy in eV above its own minimum, of Ga_Al–Hf_Al(+1) | of Ga_Al–Hf_Al(0). Brackets mark a point that the curve leaves out, as one charge's electrons are changing their state there or before it, and a dash one that wasn't obtained.", "points": ["-0.92 | -4.50 | 2.635 | (4.026)", "-0.70 | -3.43 | 1.429 | 2.791", "-0.48 | -2.35 | 0.625 | 1.930", "-0.25 | -1.24 | 0.163 | 1.378", "0.00 | 0.00 | 0.000 | 1.063", "0.25 | 1.22 | 0.140 | 0.839", "0.50 | 2.44 | 0.532 | 0.463", "0.75 | 3.66 | 1.146 | 0.128", "1.00 | 4.88 | 1.965 | 0.000", "1.27 | 6.18 | 3.051 | 0.161", "1.51 | 7.37 | 4.244 | 0.609", "1.77 | 8.63 | 5.701 | 1.404", "2.04 | 9.95 | 7.459 | 2.601"]}, "host_crystal": {"primitive_cell_Å": ["-4.7596 0.0000 0.0000", "2.3798 -4.1219 0.0000", "-2.3798 1.3740 4.3321"], "supercell_matrix": [[-2, -3, -1], [0, 2, -1], [3, 0, -1]], "nearest_image_Å": 12.7, "means_over_directions_in_r²SCAN": {"optical_permittivity": 3.1, "static_permittivity": 10.1, "mean_longitudinal_optical_phonon_meV": 108}, "masses_of_one_band_and_valley_in_HSE06": {"electron": {"density_of_states": 0.38, "harmonic_mean": 0.38}, "hole": {"density_of_states": 2.1, "harmonic_mean": 0.9}}}, "notes_on_the_results": {"notes_with_values_in_HSE06_unless_they_name_another_method": ["Ga_Al–Hf_Al(0) is never the lowest charge (a negative U), by at least 0.26 eV: +1 and -1 are equal at 6.18 eV from the valence band's edge.", "In DD-r²SCAN and HISS the level stops moving along the line before it reaches the conduction band. An excited state, which an extended curve may follow, or other motions could still take it there, so this doesn't show that electrons are captured slowly."]}, "run_times": ["HSE06 relaxation and search for lower electronic states in our DFT code, 3 runs (190 atoms): 20 to 24 s each on one H100.", "HSE06 in our DFT code: both charges' relaxations, the points of both curves, and the searches for lower electronic states (190 atoms): 212 s on one H100.", "HSE06 relaxation of the perfect supercell, and band edges in the primitive cell, in our DFT code (190 atoms): 22 s on one H200.", "HSE06 electron–phonon couplings with the band edges in our DFT code (190 atoms): 107 s on one H100.", "DD-r²SCAN in our DFT code: both charges' relaxations, the points of both curves, and the searches for lower electronic states (190 atoms): 299 s on one H100.", "DD-r²SCAN relaxation of the perfect supercell, and band edges in the primitive cell, in our DFT code (190 atoms): 14 s on one H200.", "HISS in our DFT code: both charges' relaxations, the points of both curves, and the searches for lower electronic states (190 atoms): 287 s on one H100.", "HISS relaxation of the perfect supercell, and band edges in the primitive cell, in our DFT code (190 atoms): 28 s on one H200.", "r²SCAN in our DFT code: both charges' relaxations, the points of both curves, and the searches for lower electronic states (190 atoms): 728 s on 32 vCPUs (AMD EPYC 9755).", "r²SCAN relaxation of the perfect supercell, and band edges in the primitive cell, in our DFT code (190 atoms): 12 s on 32 vCPUs (AMD EPYC)."]}